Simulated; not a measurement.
{"formula": "CdV2O6", "space_group": "C2/m", "property": "Seebeck coefficient against doping and temperature", "of": {"carriers": "holes"}, "method": {"name": "Boltzmann equation at a constant relaxation time, on HSE06's bands with spin–orbit coupling, as our own script fitted them to its levels and r²SCAN's", "program": "The DFT code and BoltzTraP2 26.3.1", "known_error": "In our only tests with gaps over 1 eV in r²SCAN, on three oxides and TiCoSb, whose gaps reach 2.2 eV, it fell short of all 14 measured coefficients, typically by a third."}, "notes": ["BoltzTraP2 interpolated the bands from 378 k-points that symmetry leaves distinct, and misses further points near the edges by about 1 meV.", "Each mass is that of one parabolic band with as many holes and the same conductivity or Seebeck coefficient.", "The values without an axis are for grains of all orientations side by side. In so low a symmetry the axes are the conductivity's principal ones, which are found anew at each doping and temperature.", "While one sign of carrier conducts, the coefficient depends on how the relaxation time changes with energy, and not on its length. The second set of values has scattering in proportion to the density of states, which in doped crystals missed measurements by more, nearly always falling short, and sometimes had the wrong sign.", "Doping only moves the Fermi level in the static crystal's bands, which is crude at 10²¹ per cm³. Phonon drag and polarons are left out, and whether the crystal can be so doped or so heated isn't calculated.", "The remaining notes are on the crystal's structure and ground state.", "In our tests on thirteen oxides of pentavalent V, the gap in r²SCAN was from 13% narrower than the measured one to 30% wider, and more often wider."], "values": {"net_doping_per_cm3": [1e+18, 1e+19, 1e+20, 1e+21], "seebeck_coefficient_microvolt_per_K": {"300 K": [603, 405, 216, 85], "600 K": [709, 511, 316, 145], "900 K": [766, 567, 370, 184]}, "seebeck_coefficient_with_scattering_by_density_of_states_microvolt_per_K": {"300 K": [543, 346, 160, 24], "600 K": [634, 436, 242, 77], "900 K": [693, 495, 298, 119]}, "seebeck_coefficient_by_axis_microvolt_per_K": {"best conducting": {"300 K": [601, 404, 215, 90], "600 K": [714, 516, 322, 155], "900 K": [773, 575, 378, 190]}, "second": {"300 K": [604, 406, 217, 80], "600 K": [703, 505, 309, 132], "900 K": [752, 554, 357, 168]}, "third": {"300 K": [604, 407, 217, 79], "600 K": [708, 510, 315, 146], "900 K": [780, 582, 385, 206]}}, "conductivity_over_relaxation_time_1e18_per_ohm_m_s": {"300 K": [0.023, 0.23, 2.2, 19], "600 K": [0.02, 0.2, 1.9, 17], "900 K": [0.017, 0.17, 1.6, 15]}, "conductivity_over_relaxation_time_by_axis_1e18_per_ohm_m_s": {"best conducting": {"300 K": [0.033, 0.33, 3.2, 28], "600 K": [0.029, 0.28, 2.8, 26], "900 K": [0.025, 0.25, 2.5, 23]}, "second": {"300 K": [0.028, 0.28, 2.8, 23], "600 K": [0.024, 0.24, 2.4, 20], "900 K": [0.019, 0.19, 1.9, 17]}, "third": {"300 K": [0.0075, 0.075, 0.74, 6.3], "600 K": [0.0064, 0.064, 0.63, 5.5], "900 K": [0.0056, 0.056, 0.55, 5.0]}}, "fermi_level_below_the_valence_band_top_eV": {"300 K": [-0.12, -0.06, 0.01, 0.13], "600 K": [-0.29, -0.18, -0.05, 0.1], "900 K": [-0.5, -0.32, -0.14, 0.06]}, "conductivity_mass_in_electron_masses": {"300 K": [1.2, 1.2, 1.3, 1.5], "600 K": [1.4, 1.4, 1.5, 1.6], "900 K": [1.7, 1.7, 1.7, 1.9]}, "seebeck_mass_in_electron_masses": {"300 K": [2.3, 2.3, 2.4, 3.0], "600 K": [2.7, 2.7, 2.7, 2.9], "900 K": [2.7, 2.7, 2.8, 2.8]}, "highest_power_factor_over_relaxation_time_1e10_W_per_m_K2_s": {"300 K": 14, "600 K": 36, "900 K": 51}, "doping_at_that_power_factor_per_cm3": {"300 K": 1e+21, "600 K": 1e+21, "900 K": 1e+21}, "seebeck_coefficient_at_that_power_factor_microvolt_per_K": {"300 K": 85, "600 K": 145, "900 K": 184}, "with_a_coefficient_of_at_least_100_microvolt_per_K": {"highest_power_factor_over_relaxation_time_1e10_W_per_m_K2_s": {"300 K": 13}, "doping_at_that_power_factor_per_cm3": {"300 K": 7e+20}, "seebeck_coefficient_at_that_power_factor_microvolt_per_K": {"300 K": 100}}, "gap_of_these_bands_eV": 3.68}, "structure": {"cell": {"a": 9.403, "b": 3.538, "c": 6.979, "beta": 112.48}, "sites": [["Cd", "2a", 0, 0, 0], ["V", "4i", 0.1863, 0, 0.6398], ["O", "4i", 0.0298, 0, 0.6976], ["O", "4i", 0.3051, 0, 0.4361], ["O", "4i", 0.3338, 0, 0.8706]], "relaxed_in": "r²SCAN", "starting_structure": "a measured one from the Crystallography Open Database"}, "ground_state": {"method": "r²SCAN", "program": "dft", "energy_above_hull_meV_per_atom": 0, "magnetic_order": "none"}, "notes_on_the_results": {"notes": ["The bands are r²SCAN's, corrected by a fit to HSE06's own levels at 61 k-points. Near the edges the fit misses a point that is left out of it by about 3 meV, on average.", "The bands have a gap of 3.68 eV, against a gap of 2.57 eV in r²SCAN with spin–orbit coupling.", "Within 0.3 eV of their top, the valence bands have maxima at the zone-boundary point k = (0.5, 0.5, −0.5) (2 valleys) and at the zone-boundary point k = (1, 0, −0.5) (one valley, 0.13 eV lower). Here k is in the reciprocal axes of the conventional cell. Valleys with a barrier of under 15 meV between them count as one.", "The highest power factor is sought among the dopings of 10¹⁷ to 10²¹ per cm³ that give the coefficient the carriers' own sign, and leave the Fermi level within 0.5 eV of the gap. At 300, 600 and 900 K it is still rising at one of those limits. At 300 K its coefficient is under 100 μV/K in size, so the carriers' own conduction of heat would leave a poor thermoelectric."]}, "run_times": {"this_property": ["r²SCAN+SOC single point with band energies, 4 runs (9 atoms, 100 k-points): from 9 s (bands at 13 k-points) to 17 s (bands at 128 k-points) on 16 vCPUs (AMD EPYC), summing to 56 s.", "Gaussian-process model of a hybrid's correction to the bands, 3 runs: 2 s each on 4 vCPUs (AMD EPYC), summing to 6 s.", "HSE06+SOC single point with band energies, 2 runs (9 atoms, 36 k-points, light settings): 37 s (bands at 20 k-points) and 38 s (bands at 28 k-points) on 16 vCPUs (AMD EPYC).", "BoltzTraP2, band interpolation and Boltzmann transport (9 atoms, 11 bands, 378 irreducible k-points): 8 s on 4 vCPUs (AMD EPYC).", "BoltzTraP2, band interpolation and search for valleys (9 atoms, 11 bands, 378 irreducible k-points): 3 s on 4 vCPUs (AMD EPYC).", "Together these used 36 vCPU-minutes."]}}